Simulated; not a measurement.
{"formula": "Rb3KIn2I6", "space_group": "C2/m", "property": "relaxed structure and formation energy", "method": {"name": "r²SCAN+rVV10", "program": "our DFT code"}, "notes": ["A learned potential took the relaxation's first steps, and DFT finished it. No distortion of lower symmetry was looked for, except any that an order of spins or orbitals brings, so the crystal may be unstable against one.", "The values with spin–orbit coupling rest on a further run, with no atom moved. All the others leave it out. In our tests on six compounds, our DFT code and VASP differed by 0.01 eV per atom on average in the coupling's effect on the formation energy.", "The hull is built from a list of measured and predicted phases of these elements, in the same method. Most of those were relaxed by a learned potential and then loosely by DFT, which in a few left the potential's cell as it was.", "A label such as Rb1 counts that element's sites, in the structure's order.", "The formation energy is relative to bcc Rb, bcc K, fcc In and solid I₂.", "Our list of phases has no other structure of this formula, so none was compared.", "The gap of a halide in r²SCAN+rVV10 is typically 25 to 35% too narrow, by our tests."], "structure": {"cell": {"a": 21.96, "b": 5.035, "c": 10.091, "beta": 103.19}, "sites": [["Rb", "2a", 0, 0, 0], ["Rb", "4i", 0.3328, 0, 0.6675], ["K", "2c", 0, 0, 0.5], ["In", "4i", 0.3332, 0, 0.1666], ["I", "4i", 0.1638, 0, 0.5905], ["I", "4i", 0.1696, 0, 0.0753], ["I", "4i", 0.4969, 0, 0.2565]], "relaxed_in": "r²SCAN+rVV10", "before_relaxation": {"source": "a calculated one from the Alexandria database", "space_group": "C2/m", "cell": {"a": 22.436, "b": 5.153, "c": 10.301, "beta": 103.1}, "sites": [["Rb", "2a", 0, 0, 0], ["Rb", "4i", 0.3326, 0, 0.6694], ["K", "2c", 0, 0, 0.5], ["In", "4i", 0.3336, 0, 0.1681], ["I", "4i", 0.1639, 0, 0.5896], ["I", "4i", 0.1701, 0, 0.0729], ["I", "4i", 0.4969, 0, 0.2557]]}}, "values": {"formation_energy_eV_per_atom": -1.281, "energy_above_hull_meV_per_atom": 31, "cohesive_energy_eV_per_atom": 2.73, "band_gap_eV": 3.05, "gap_is_direct": false, "least_direct_gap_eV": 3.06, "density_g_per_cm3": 3.93, "volume_Å3_per_atom": 45.26, "magnetic_order": "none", "formation_energy_with_spin_orbit_eV_per_atom": -1.265, "band_gap_with_spin_orbit_eV": 2.96, "least_direct_gap_with_spin_orbit_eV": 2.97, "dimensions_of_bonding": 3, "is_polar": false, "nearest_neighbours_Å": {"In–I": 3.5, "K–I": 3.5, "Rb–I": 3.61}, "neighbours": {"Rb1 and Rb2": "6 I at 3.61 to 3.64 Å [RbI₆ octahedron]", "K": "6 I (2 at 3.50 and 4 at 3.51 Å) [KI₆ octahedron]", "In": "6 I at 3.50 Å [InI₆ octahedron]", "I1": "1 K at 3.50 Å, 2 In at 3.50 Å and 3 Rb (1 at 3.61 and 2 at 3.63 Å)", "I2": "3 In at 3.50 Å and 3 Rb (2 at 3.62 and 1 at 3.63 Å)", "I3": "1 In at 3.50 Å, 2 K at 3.51 Å and 3 Rb (2 at 3.62 and 1 at 3.64 Å)"}, "lowest_mixture_of_other_formulas": [{"formula": "RbI", "space_group": "Fm-3m", "share_of_atoms": 0.5, "formation_energy_eV_per_atom": -1.71, "structure_is_from": "the Materials Project"}, {"formula": "InI", "space_group": "Cmcm", "share_of_atoms": 0.333, "formation_energy_eV_per_atom": -0.522, "structure_is_from": "the Materials Project"}, {"formula": "KI", "space_group": "Fm-3m", "share_of_atoms": 0.167, "formation_energy_eV_per_atom": -1.693, "structure_is_from": "the Materials Project"}], "energy_above_that_mixture_meV_per_atom": 31}, "notes_on_the_results": {"notes": ["Through its 6 I, In shares edges with 4 In. That count leaves out Rb and K.", "No moments survive from a start with parallel spins.", "The band gap is indirect, from a point near k = (0.78, 0, 0.42) to the zone-boundary point k = (1, 0, −0.5). At their nearest, the two edges' k-points lie 0.09 Å⁻¹ apart. The least direct gap lies at the zone-boundary point k = (1, 0, −0.5). Here k is in the reciprocal axes of the conventional cell."], "on_the_method": {"known_error": "On compounds with a large volume per atom in our tests, it missed measured formation enthalpies by 0.06 eV per atom and volumes by 1.7% on average. Its competing phases and elements may have used any of our builds. Put on one zero, their energies agreed within 0.13 meV per atom in nine of ten, but about one magnetic run in fifty ended in another state."}}, "run_times": {"relaxation_and_ground_state": ["The learned potential PET-MAD, first guess at the structure, which DFT may not use (12 atoms): 11 s on 4 vCPUs (Intel Xeon).", "Our DFT code, r²SCAN+rVV10 single point (12 atoms, 25 k-points, spin-polarised): 8 s on 16 vCPUs (Intel Xeon).", "Our DFT code, r²SCAN+rVV10 single point (12 atoms, 15 k-points): 12 s on 4 vCPUs (Intel Xeon).", "Our DFT code, r²SCAN+rVV10 relaxation, 2 runs (12 atoms): 7 s (25 k-points, 7 steps) and 14 s (80 k-points, 2 steps) on 16 vCPUs.", "Our DFT code, r²SCAN+rVV10 single point with band energies, 3 runs (12 atoms, 25 k-points): from 10 s (bands at 33 k-points) to 48 s (bands at 58 k-points) on 16 vCPUs (Intel Xeon), summing to 69 s.", "Our DFT code, r²SCAN+rVV10+SOC single point with band energies (12 atoms, 15 k-points, bands at 12 k-points): 18 s on 16 vCPUs (Intel Xeon).", "Together these used 32 vCPU-minutes."]}}